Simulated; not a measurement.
{"formula": "Y2ScGa2", "space_group": "P4/mbm", "property": "electric field gradients and quadrupole couplings", "method": {"name": "r²SCAN", "program": "dft", "known_error": "In our tests on 74 crystals, 83 quadrupole couplings of various elements lay typically 10% from the measured ones, and within 25% four times in five, though small ones can be far off."}, "notes": ["The gradients are for atoms at rest. Vzz is the tensor's principal value of largest size. A coupling is the size of eQVzz/h, for the isotope's tabulated quadrupole moment Q (Stone, IAEA, INDC(NDS)-0833, 2021)."], "caution": "Some of these results are doubtful; see the notes after them.", "structure": {"cell": {"a": 7.493, "c": 4.243}, "sites": [["Y", "4g", 0.1762, 0.6762, 0], ["Sc", "2b", 0, 0, 0.5], ["Ga", "4h", 0.3779, 0.8779, 0.5]], "relaxed_in": "r²SCAN", "starting_structure": "a calculated one from the Open Quantum Materials Database"}, "values": {"sites": {"Y": {"Vzz_1e21_V_per_m2": 3.77, "asymmetry": 0.81}, "Sc": {"Vzz_1e21_V_per_m2": 2.93, "asymmetry": 0.0, "isotope": "45Sc", "quadrupole_coupling_size_MHz": 15.6, "highest_NQR_line_MHz": 3.34}, "Ga": {"Vzz_1e21_V_per_m2": -3.2, "asymmetry": 0.14, "Vzz_axis": "at right angles to c", "isotope": "69Ga", "quadrupole_coupling_size_MHz": 13.2, "highest_NQR_line_MHz": 6.64}}}, "ground_state": {"method": "r²SCAN", "program": "dft", "energy_above_hull_meV_per_atom": 10, "magnetic_order": "none"}, "notes_on_the_results": {"notes": ["Among the atoms of Ga, Vzz lies along 2 different directions.", "By Löwdin's projections, Ga's p orbital along the axis of Vzz holds 1.00 electrons, and the two across it 0.86 each on average. These counts move charge from anions to cations, so they compare only between sites with like neighbours, and to about 0.03 electron. In our tests an imbalance of under 0.2 electron followed the gradient poorly.", "At Y and Sc, a coarser mesh of k-points may change the gradient by up to a quarter, or by 0.04 × 10²¹ V/m² where it is small.", "Where the asymmetry is near 1, Vzz's sign and axis say little."]}, "run_times": {"this_property": ["r²SCAN single point with electric field gradients, 2 runs (10 atoms): 9 s (784 k-points) and 19 s (1,664 k-points) on 16 vCPUs (AMD EPYC).", "r²SCAN single point (10 atoms, 384 k-points): 29 s on 4 vCPUs (AMD EPYC).", "Together these used 9.4 vCPU-minutes."]}}